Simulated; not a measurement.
{"formula": "Co(BF4)F", "space_group": "C2/c", "property": "effective masses", "method": {"name": "r²SCAN+U without spin–orbit coupling or phonons, as the bare bands' conductivity masses, averaged over each edge's carriers at 300 K", "program": "The DFT code and BoltzTraP2 26.3.1"}, "notes": ["A carrier's mass is the harmonic mean over directions.", "The distance to the next band is the least at one k-point, among the states within 0.1 eV of the edge.", "The moments are held in their order, which a real crystal may have lost at 300 K. Another order, even of nearly the same energy, can halve or double a heavy mass.", "Values are capped at 50 mₑ. A heavier mass is only rough, and the interpolation's noise can make it far too light.", "These masses can depend strongly on the U, and with the same U two codes differed by a quarter in one of our tests. Real carriers in such a crystal may hop as small polarons, which are left out.", "The remaining notes are on the crystal's structure and ground state.", "In our tests on five chlorides and bromides, the gap in r²SCAN with a U was up to 1.5 eV too narrow. We have tested no fluoride, whose gap may be several eV too narrow.", "r²SCAN+U can choose the wrong magnetic order, or give one to a crystal that really has none."], "caution": "Some of these results are doubtful; see the notes after them.", "values": {"electron_mass_mₑ": "over 50", "electron_masses_by_direction_mₑ": {"along c": "over 50", "along b": "over 50", "normal to the bc plane": "over 50"}, "electron_density_of_states_mass_mₑ": 44, "effective_density_of_conduction_states_at_300_K_per_cm3": 7.2e+21, "distance_to_the_next_conduction_band_of_its_spin_eV": 0.0, "hole_mass_mₑ": 8.4, "hole_masses_by_direction_mₑ": {"along c": 2.8, "normal to the bc plane": "over 50", "along b": "over 50"}, "hole_density_of_states_mass_mₑ": 18, "effective_density_of_valence_states_at_300_K_per_cm3": 2e+21, "distance_to_the_next_valence_band_of_its_spin_eV": 0.0}, "structure": {"cell": {"a": 6.788, "b": 8.25, "c": 7.151, "beta": 116.93}, "sites": [["Co", "4a", 0, 0, 0], ["B", "4e", 0, 0.3279, 0.25], ["F", "4e", 0, 0.9159, 0.25], ["F", "8f", 0.0903, 0.2302, 0.1478], ["F", "8f", 0.1658, 0.4259, 0.3982]], "relaxed_in": "r²SCAN+U (U = 2.3 eV on Co)", "starting_structure": "a guess, made by putting other elements into another crystal's structure, and relaxing or resizing it with learned potentials"}, "ground_state": {"method": "r²SCAN+U", "program": "dft", "energy_above_hull_meV_per_atom": 0, "magnetic_order": "antiferromagnetic"}, "notes_on_the_results": {"notes": ["Electrons: 150 mₑ along c, 4100 along b and 5900 normal to the bc plane, with a harmonic mean of 420. Their density-of-states mass, with all bands and valleys, is 43.6 mₑ. At the edge's own wavevector, the next band of its spin lies 0.01 eV higher. Among the states within 0.1 eV of the edge, that vertical distance falls to zero.", "Holes: 2.83 mₑ along c, 250 normal to the bc plane and 1900 along b, with a harmonic mean of 8.40. Their density-of-states mass, with all bands and valleys, is 18.4 mₑ. At the edge's own wavevector, the next band of its spin lies 0.01 eV lower. Among the states within 0.1 eV of the edge, that vertical distance falls to zero.", "The magnetic cell is twice as large as the crystal's primitive cell. That folds the bands, so the next band can be the same one, brought from another wavevector."], "on_the_method": {"known_error": "We have no test on magnets or on bands as narrow as its electrons' and holes', whose masses depend strongly on the functional and the U, and whose real carriers often hop as small polarons."}}, "run_times": {"this_property": ["r²SCAN+U single point with band energies, 4 runs (28 atoms, 120 k-points, spin-polarised): from 24 s (bands at 52 k-points) to 63 s (bands at 320 k-points) on 16 vCPUs (AMD EPYC), summing to 3.4 min.", "BoltzTraP2, band interpolation and Boltzmann transport (28 atoms, 8 bands, 304 irreducible k-points): 3 s on 4 vCPUs (Intel Xeon).", "Together these used 54 vCPU-minutes."]}}